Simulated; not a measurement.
{"formula": "La2(SeO3)3", "space_group": "Pnma", "property": "refractive index and optical absorption", "method": {"name": "r²SCAN by independent particles, moved to HSE06's gap, without excitons, local fields, phonons or spin–orbit coupling", "program": "dft", "known_error": "In our tests on 54 crystals with direct gaps over 1.2 eV, it missed the refractive index measured below the gap by 3% on average, while Abbe numbers were about a quarter too high, and absorption near the edge was often only half the measured."}, "notes": ["r²SCAN misplaces the f levels of La, so the transitions from or to them are unreliable.", "Coordinates of k are in the reciprocal axes of the conventional cell.", "The remaining notes are on the crystal's structure and ground state.", "The gap in r²SCAN is typically 20 to 30% too narrow, by our tests."], "caution": "The crystal's structure or ground state is in some doubt; see the notes after the results.", "structure": {"cell": {"a": 8.476, "b": 14.327, "c": 7.1}, "sites": [["La", "8d", 0.1987, 0.0639, 0.1813], ["Se", "4c", 0.4572, 0.25, 0.408], ["Se", "8d", 0.0478, 0.1245, 0.68], ["O", "4c", 0.1565, 0.25, 0.0682], ["O", "8d", 0.0572, 0.6557, 0.7618], ["O", "8d", 0.0745, 0.0403, 0.8508], ["O", "8d", 0.1149, 0.575, 0.413], ["O", "8d", 0.2004, 0.0974, 0.534]], "relaxed_in": "r²SCAN", "starting_structure": "a measured one from the Crystallography Open Database"}, "values": {"refractive_index_at_long_wavelengths": 1.9, "electronic_permittivity": 3.61, "refractive_index_at_589_nm": 1.93, "refractive_index_at_589_nm_by_polarisation": {"along a": 1.97, "along b": 1.9, "along c": 1.93}, "birefringence_at_long_wavelengths": 0.068, "birefringence_at_589_nm": 0.072, "abbe_number": 38, "onset_of_direct_absorption_at_1_per_μm_eV": 5.34, "onset_above_band_gap_eV": 0.29, "onset_of_direct_absorption_at_10_per_μm_eV": 5.7, "direct_absorption_at_589_nm_per_μm": 0, "efficiency_of_an_ideal_solar_cell_0.5_μm_thick_by_direct_absorption_percent": 0.0}, "ground_state": {"method": "r²SCAN", "program": "dft", "energy_above_hull_meV_per_atom": 0, "magnetic_order": "none"}, "notes_on_the_results": {"notes": ["Every transition is moved up by 1.00 eV, which makes the least direct gap 5.12 eV, as in HSE06. The band gap in HSE06 is 5.05 eV, and without phonons nothing is absorbed between the two.", "The transition across r²SCAN's least direct gap, at a point near k = (0.04, 0, 0.39), is weak: its Kane energy 2|p|²/m is 0.01 eV, as a mean over polarisations (0.00 along a, 0.03 along b and 0.00 along c). That is summed over the 2 transitions within about 0.03 eV of the lowest. The first transition at that point whose mean Kane energy is 1 eV or more lies 1.32 eV higher.", "Some polarisation reaches 1 per μm at 5.30 eV, and at 5.51 eV all of them do, a spread of 0.21 eV. By axis, it is first reached at 5.43 eV along a, 5.51 eV along b and 5.30 eV along c.", "Up to 12 eV, the mean ε₂, smoothed, has peaks of 4.0 at 7.2 eV and 4.9 at 10.2 eV.", "The onsets share the error of HSE06's gap. In our tests on crystals other than halides to which it gave 4 to 6 eV, HSE06 missed 14 measured band gaps by 0.4 eV on average, nearly always too narrow, and 28 edges of absorption by as much, either way.", "The remaining notes are on the crystal's structure and ground state.", "Learned potentials relaxed some other structures of this formula and put them higher, and DFT didn't calculate them, so one may still be lower."]}, "run_times": {"this_property": ["HSE06 single point with band energies (56 atoms, 8 k-points, bands at 5 k-points): 69 s on 32 vCPUs (AMD EPYC).", "r²SCAN single point with independent-particle optics, 2 runs (56 atoms, 24 k-points): 60 s (1 k-point for the optics, 196 empty bands) and 19 min (274 empty bands) on 16 vCPUs (AMD EPYC).", "Together these used 6.0 vCPU-hours."]}}